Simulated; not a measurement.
{"film": "amorphous In–Ga oxide (In:Ga = 1:1)", "defect": "one added H", "method": "Plane-wave PAW DFT in VASP 6.6.1, with the potentials In_d, Ga_d_GW, Zn, O and H, at 450 eV, in a periodic amorphous cell of about 72 metal atoms, made self-consistent at the one k-point (¼, ¼, ¼). Each run begins with a rough one in PBEsol, which in a charged cell gives a BRMIX warning, as it starts from neutral atoms. Every run is a single point at a structure that r²SCAN relaxed in our DFT code, in a cell that a learned potential had quenched. A defect's structure is a minimum from a search about one site. It needn't be the lowest there, nor its charge the stable one. The cell has one defect for about 100 O, and a uniform background cancels any charge. Its O are matched to the perfect film's by the least movement, which also names any vacant site, and a distance from the defect is from the nearest of that site and its H. The O K edge is the absorption of X-rays by one O's 1s electron, in the dipole approximation, as the mean of three polarisations. The cell is made self-consistent, without spin, with a whole 1s electron or half of one taken from that O and from the cell, in the meta-GGA r²SCAN or LAK. With that density held, the empty levels are found at four special k-points. A line's energy is its level, plus the cost in total energy of the whole hole in the same functional, plus one constant for each method, which puts crystalline ZnO's highest peak at 537.6 eV, the median of seven published spectra, which span 1.1 eV. Lines are Gaussians, 1 eV wide at half height, and there are no vibrations or excitations of a second electron. Everything is for 528 to 548 eV. The edge is where the cross-section first reaches 0.25 Mb, the mean energy is weighted by it, and a peak is a maximum that stands out by 3% of the highest. An initial-state shift is the depth of r²SCAN's 1s level with no hole, less the mean in the perfect cell. For that, the levels of the half of the atoms that lie furthest from the defect are aligned with the perfect cell's. The O is the hydroxyl's, or at a vacancy the one within 4 Å whose level the vacancy changes most, up or down. It's compared with the O at the same site of the perfect film. A film's spectrum would be the mean over all its O. The initial-state shifts aren't corrected for the charged defect's periodic images or background. In, Ga and Zn count as bonded to O within 2.65, 2.35 and 2.5 Å, and to H within 2.45, 2.2 and 2.25, and H to O within 1.3.", "film's_making": "The film is modelled by 8 cubic, periodic and stoichiometric cells of 180 atoms, with no surface and no hydrogen of their own. A learned potential cooled each from a melt, at 10 K/ps from 1,900 to 700 K, at no pressure. r²SCAN relaxed the cells to zero pressure, though a cube keeps a shear stress of about 1 GPa, and aged them: it put a vacancy (neutral, and +2) or a proton at each O, or a hydride beside each metal atom, relaxed, undid that and relaxed again, and kept any form that was over 0.04 eV lower with no O–O or metal–metal bond. A wider search can still find lower ones. A sputtered or ALD film isn't made so, and its structure may differ.", "known_errors": "At three sites in r²SCAN with a whole hole, a 3×3×3 mesh in place of the four k-points changed the cross-section by 1% on average, and moved the edge and peaks by at most 0.1 eV, though a faint peak can come or go. No larger cell was tried, and no second code has repeated a spectrum.", "lab_check": "Six measured peaks of crystalline β-Ga₂O₃, In₂O₃ and Mg(OH)₂ were compared with our nearest ones. On the scale that we had fixed beforehand, from the highest peaks of ZnO and MgO, r²SCAN's with a whole hole were 1.0 eV off on average, or 30% of the peaks' spacing, which misses our bar of 15%. That matched different peaks of MgO, so after seeing the spectra we set the scale here on ZnO alone. On it the miss is 0.5 eV (15%) with a whole hole in either functional, which is no fresh test. Half a hole does as well on the oxides, but gives no separate first peak in the hydroxide. The heights weren't checked, and we found no measured spectrum of a film like these or of a defect.", "series": "O K edges: added H atoms in amorphous In–Ga oxide (In:Ga = 1:1)", "cell": {"name": "cell 1, site 124", "atoms_with_no_defect": "In36 Ga36 O108", "side_Å": 13.14, "film's_density_g/cm³": 6.02}, "charge": "+1", "hydrogen_is": "a hydroxyl", "atoms_within_4_Å_of_the_defect_or_described_below,_by_their_numbers_in_this_cell,_xyz_in_Å": "H 180: 0.00 0.00 0.00; O 165: -0.77 -0.08 -0.65; O 128: 1.05 0.39 1.14; Ga 67: -1.67 -1.81 -0.63; O 132: 0.20 -2.24 -1.39; In 16: -0.49 0.83 2.56; Ga 70: 1.57 2.14 0.66; O 124: 2.00 0.56 -1.79; In 20: -2.43 1.18 -0.49; Ga 51: 0.90 -0.85 -2.48; O 166: 0.92 -2.72 1.52; O 119: -3.19 -0.75 0.18; O 159: -2.23 1.87 1.59; In 17: 2.20 -1.14 2.34; O 131: 0.41 2.82 2.00; Ga 48: 1.12 -3.38 -0.21; O 151: -1.95 -0.54 2.98; O 148: 1.34 3.28 -0.82; O 154: -0.18 0.03 -3.67; O 77: -1.82 3.22 -0.84; O 110: -2.07 -3.19 0.64; O 162: 0.55 -0.82 3.79; In 29: 3.91 0.24 -0.69; O 158: 3.39 2.03 0.51", "O": "atom 165", "is": "a hydroxyl's O", "neighbours_(and_how_many_O_each_metal_has)": "Ga at 1.96 Å (5 O), In at 2.09 Å (6 O); H at 1.008 Å", "from_the_defect_Å": 1.01, "in_the_perfect_film": "Ga at 1.88 Å (5 O), In at 2.05 Å (6 O), In at 2.32 Å (7 O)", "moved_from_there_Å": 0.63, "initial-state_shift_in_r²SCAN_eV": 0.58, "of_which_the_change_from_the_perfect_film_eV": 1.14, "absorption_in_the_perfect_film": {"cross-section_in_Mb_at_every_0.5_eV_from_528_eV": {"r²SCAN, whole hole": "0.00 0.00 0.00 0.01 0.03 0.08 0.17 0.33 0.54 0.87 1.19 1.14 0.89 0.69 0.64 0.65 0.53 0.40 0.42 0.49 0.54 0.58 0.54 0.51 0.49 0.48 0.49 0.51 0.47 0.37 0.30 0.32 0.36 0.37 0.39 0.43 0.45 0.43 0.42 0.44 0.46", "r²SCAN, half a hole": "0.00 0.00 0.00 0.02 0.05 0.10 0.19 0.30 0.48 0.79 1.14 1.24 1.06 0.87 0.85 0.85 0.68 0.58 0.60 0.63 0.68 0.67 0.61 0.57 0.56 0.56 0.60 0.65 0.56 0.42 0.38 0.40 0.41 0.41 0.46 0.49 0.46 0.45 0.47 0.48 0.50", "LAK, whole hole": "0.00 0.00 0.00 0.01 0.03 0.09 0.17 0.33 0.54 0.86 1.17 1.15 0.90 0.67 0.63 0.63 0.50 0.38 0.39 0.45 0.52 0.55 0.52 0.49 0.47 0.46 0.47 0.49 0.47 0.38 0.31 0.32 0.36 0.37 0.39 0.43 0.44 0.42 0.42 0.44 0.46"}, "peaks_in_eV_(and_Mb)": {"r²SCAN, whole hole": "533.2 (1.22), 538.5 (0.58)", "r²SCAN, half a hole": "533.4 (1.25), 535.3 (0.88), 538.2 (0.69), 541.5 (0.65)", "LAK, whole hole": "533.2 (1.21), 538.4 (0.55)"}, "edge_eV": {"r²SCAN, whole hole": 531.29, "r²SCAN, half a hole": 531.29, "LAK, whole hole": 531.27}, "mean_energy_eV": {"r²SCAN, whole hole": 538.38, "r²SCAN, half a hole": 538.44, "LAK, whole hole": 538.37}}, "absorption_with_the_defect": {"cross-section_in_Mb_at_every_0.5_eV_from_528_eV": {"r²SCAN, whole hole": "0.00 0.00 0.00 0.00 0.00 0.00 0.00 0.01 0.03 0.07 0.19 0.38 0.62 0.86 0.87 0.71 0.52 0.48 0.56 0.72 0.85 0.93 1.09 1.25 1.14 0.98 0.89 0.77 0.64 0.54 0.51 0.50 0.43 0.35 0.35 0.37 0.38 0.38 0.38 0.39 0.39", "r²SCAN, half a hole": "0.00 0.00 0.00 0.00 0.00 0.00 0.00 0.02 0.05 0.10 0.19 0.32 0.53 0.76 0.91 0.86 0.64 0.51 0.52 0.56 0.60 0.61 0.62 0.76 0.99 1.19 1.33 1.30 1.12 0.97 0.91 0.77 0.59 0.50 0.49 0.47 0.47 0.47 0.47 0.47 0.43", "LAK, whole hole": "0.00 0.00 0.00 0.00 0.00 0.00 0.00 0.00 0.02 0.07 0.17 0.35 0.58 0.83 0.88 0.75 0.56 0.49 0.56 0.72 0.85 0.91 1.03 1.20 1.10 0.92 0.84 0.75 0.65 0.56 0.50 0.51 0.46 0.37 0.35 0.36 0.37 0.37 0.37 0.38 0.39"}, "peaks_in_eV_(and_Mb)": {"r²SCAN, whole hole": "534.7 (0.90), 539.5 (1.25)", "r²SCAN, half a hole": "535.1 (0.93), 541.1 (1.34)", "LAK, whole hole": "534.8 (0.89), 539.6 (1.20)"}, "edge_eV": {"r²SCAN, whole hole": 533.18, "r²SCAN, half a hole": 533.25, "LAK, whole hole": 533.24}, "mean_energy_eV": {"r²SCAN, whole hole": 539.74, "r²SCAN, half a hole": 540.34, "LAK, whole hole": 539.75}}, "change_from_the_perfect_film_eV": {"edge": {"r²SCAN, whole hole": 1.89, "r²SCAN, half a hole": 1.96, "LAK, whole hole": 1.96}, "mean energy": {"r²SCAN, whole hole": 1.36, "r²SCAN, half a hole": 1.9, "LAK, whole hole": 1.38}}, "run_times": ["r²SCAN ground state, with core levels and field gradients, in VASP, 2 runs (180 to 181 atoms): 801 to 832 s each on 16 vCPUs (AMD EPYC).", "r²SCAN single point with a core hole, and its absorption at that density, in VASP, 2 runs (180 to 181 atoms): 1,719 to 2,451 s each on 16 vCPUs (AMD EPYC, Intel Xeon).", "r²SCAN single point with half a core hole, and its absorption at that density, in VASP, 2 runs (180 to 181 atoms): 2,445 to 2,804 s each on 16 vCPUs (AMD EPYC, Intel Xeon).", "LAK single point with a core hole, and its absorption at that density, in VASP, 2 runs (180 to 181 atoms): 3,128 to 4,420 s each on 16 vCPUs (AMD EPYC).", "LAK ground state, with core levels and field gradients, in VASP, 2 runs (180 to 181 atoms): 921 to 1,675 s each on 16 vCPUs (AMD EPYC)."]}